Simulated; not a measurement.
{"subject": "Diffusion of one Ag adatom at an A step (with a square microfacet) of Au(111)", "series": ["Adatoms at an A step (with a square microfacet) of Au(111), in which the adatom changes", "Ag adatoms at an A step (with a square microfacet) of metals' close-packed faces, in which the substrate's metal changes"], "substrate": "The cell has Au₈₀ and one adatom, in 11.60 × 11.96 Å at 90°, and is 24.9 Å high. It was cut from the fcc crystal (a = 4.101 Å in r²SCAN+rVV10), with close-packed rows along x, and its lowest 40 atoms are held. The slab is the vicinal (3 2 2) face, whose straight steps have no kinks and lie only four or five rows apart. The clean slab was relaxed in each semilocal method, also from one random shake, which found nothing lower by over 0.02 eV. No other reconstruction was tried, whatever the real face does.", "method": {"r²SCAN+rVV10": "Plane-wave PAW in the DFT code, with a cutoff of 450 eV (the middle of a smooth one), 3 × 3 k-points centred on Γ, Gaussian smearing of 0.15 eV extrapolated to zero, and a dipole correction. Sites and saddles were run without spin, unless a test of each found a lower magnetic state. Each site and saddle is converged to 0.03 eV/Å on DFT's own forces, and each saddle's DFT curvature along its path is negative or nearly zero, unless a doubt says otherwise. Forces had an SCF tolerance of 1e-6 eV an atom, which is looser than the default. Each energy had the default, and the program's search for lower electronic states.", "PBEsol": "Converged in the same way at its own lattice constant (-0.4%), with a cutoff of 420 eV. Its points began at r²SCAN+rVV10's, and it had no search of its own for other sites or paths.", "RPBE": "Converged in the same way at its own lattice constant (+2.4%), with a cutoff of 420 eV. Its points began at r²SCAN+rVV10's, and it had no search of its own for other sites or paths.", "search": "The learned potential PET-MAD-S v1.6.0, corrected to this case's 43 r²SCAN+rVV10 points, proposed the structures. From 18 unlike places it found 7 sites and traced 4 paths between sites, and 3 exchanges with one surface atom, of which DFT followed the lowest if it came within about 0.6 eV of the hops. Every energy here is DFT's, but which sites a saddle joins, and the stability of each point in other directions, rest on that corrected potential.", "left_out": "The energies have no zero-point or thermal part, and no spin–orbit coupling. The cell is neutral, and the surface has no defects but those named."}, "known_errors": ["Against 5 measured barriers along steps, r²SCAN+rVV10's median error is 35% (0.27 eV), and against 10 measured Ehrlich–Schwoebel barriers it is 0.15 eV (120% of their mean size), with 0.68 eV the worst. PBEsol's are 39% and 136%, and RPBE's 30% and 98%. Always guessing the median measured value would err by 18% and 0.05 eV (44%), so both miss our marks. It was noticed afterwards that one measured descent probably counts from a trap at the step's brink. Counted so, r²SCAN+rVV10's median error falls to 0.10 eV (85%), which still misses. Real steps have kinks, at which descent can be easier. On flat faces, mostly of metals, r²SCAN+rVV10's barriers have a median error of 26% against 87 measurements, which misses our mark of 20%.", "Against 26 measured adsorption energies of metal atoms, nearly all on metals, r²SCAN+rVV10's median error is 26% (0.53 eV; always guessing the measured median gives 15%), and it binds too strongly in 21. That misses our mark of 10%.", "A harder search from other starts, begun on another potential, was made for 7 random cases of this sort (1 slower one had not ended, and may do worse). It changed none of 27 barriers by over 0.03 eV, and 1 more had a value in only one of the searches. Rearranged structures are only met by chance, and it met one over 0.1 eV below the usual search's lowest in none of those cases.", "In 4 random cases at steps, one more layer with a finer k-mesh and more vacuum changed barriers by a mean of 0.02 eV (4% of their mean size) and at most 0.05 eV, and adsorption energies by a mean of 0.01 eV (1% or less of their mean size) and at most 0.01 eV. It changed one case's Ehrlich–Schwoebel barriers by more, from +0.09 to -0.06 eV by a hop, and from -0.07 to -0.16 by exchange. Wider terraces weren't tried. "], "meanings": "An adsorption energy is from the clean slab and the free atom, and is negative where the atom binds. The terrace's hop runs along the step, between the first and second rows behind the edge's own. A barrier for descending counts from the lowest site at the brink, or from the terrace's if the brink has none. An Ehrlich–Schwoebel barrier is the descent's saddle less that of the terrace's hop. In an exchange the adatom takes the place of an atom of the edge, and pushes it out to the step's foot. Exchange on the terrace and along the foot isn't covered, though on some (100) faces it is the terrace's easier move.", "energies_eV": {"barrier for hopping on the terrace": {"r²SCAN+rVV10": 0.106, "PBEsol": 0.11, "RPBE": 0.088}, "barrier for hopping along the step's foot": {"r²SCAN+rVV10": 0.378, "PBEsol": 0.419, "RPBE": 0.312}, "barrier for descending by a hop": {"r²SCAN+rVV10": 0.33, "PBEsol": 0.341, "RPBE": 0.232}, "Ehrlich–Schwoebel barrier, by a hop": {"r²SCAN+rVV10": 0.197, "PBEsol": 0.173, "RPBE": 0.073}, "barrier for descending by exchange": {"r²SCAN+rVV10": 0.265, "PBEsol": 0.354, "RPBE": 0.259}, "Ehrlich–Schwoebel barrier, by exchange": {"r²SCAN+rVV10": 0.133, "PBEsol": 0.186, "RPBE": 0.1}, "energy at the step's foot, from the terrace": {"r²SCAN+rVV10": -0.665, "PBEsol": -0.638, "RPBE": -0.425}, "adsorption energy at the step's foot": {"r²SCAN+rVV10": -3.164, "PBEsol": -3.041, "RPBE": -2.026}}, "agreement_between_methods": ["The barrier for hopping along the step's foot spans 0.107 eV among these 3 methods, or 29% of their mean size.", "The adsorption energy at the step's foot spans 1.138 eV among these 3 methods, or 41% of their mean size.", "Of descent by a hop and descent by exchange, descent by a hop is lower in RPBE, while descent by exchange is lower in r²SCAN+rVV10, while the two lie within 0.02 eV in PBEsol.", "They agree on the sign of each energy that more than one of them gives."], "rates_per_second": {"about": "At 25, 100, 250 and 400 °C, for crossing one copy of that saddle from the site that its barrier counts from, by transition-state theory with no tunnelling or recrossing. Every method takes r²SCAN+rVV10's prefactors, which treat the adatom alone, on a held slab, as a quantum harmonic oscillator. The prefactors haven't been checked against measurements, and an error of 0.1 eV in a barrier changes a rate 49-fold at 25 °C and 5.6-fold at 400 °C.", "hopping on the terrace": {"prefactor": "1.2e12, 1.2e12, 1.2e12, 1.2e12 (from vibrations of 1.4, 2.3 and 4.1 THz at the site, and 2.5 and 4.1 THz across the saddle)", "note": "The barrier is under 3 kT from 100 °C in RPBE, and from 250 °C in r²SCAN+rVV10 and PBEsol. The motion is then no longer by separate hops, and the rate is only a scale.", "r²SCAN+rVV10": "2.0e10, 4.6e10, 1.2e11, 2.0e11", "PBEsol": "1.7e10, 4.1e10, 1.1e11, 1.9e11", "RPBE": "4.1e10, 8.1e10, 1.8e11, 2.7e11", "fastest_over_slowest": "2.4, 2, 1.6, 1.5"}, "hopping along the step's foot": {"prefactor": "3.1e12, 3.1e12, 3.1e12, 3.1e12 (from vibrations of 2.6, 2.9 and 3.6 THz at the site, and 2.1 and 4.1 THz across the saddle)", "r²SCAN+rVV10": "1.3e6, 2.5e7, 7.1e8, 4.6e9", "PBEsol": "2.6e5, 6.9e6, 2.9e8, 2.3e9", "RPBE": "1.7e7, 1.9e8, 3.1e9, 1.4e10", "fastest_over_slowest": "64, 28, 11, 6.3"}, "descending by a hop": {"prefactor": "1.5e12, 1.5e12, 1.5e12, 1.5e12 (from vibrations of 2.0, 2.0 and 4.1 THz at the site, and 2.7 and 4.1 THz across the saddle)", "r²SCAN+rVV10": "4.0e6, 5.3e7, 1.0e9, 5.1e9", "PBEsol": "2.6e6, 3.8e7, 7.9e8, 4.2e9", "RPBE": "1.8e8, 1.1e9, 8.8e9, 2.8e10", "fastest_over_slowest": "70, 30, 11, 6.5"}, "descending by exchange": {"prefactor": "1.2e12, 1.2e12, 1.2e12, 1.2e12 (assumed to be that for hopping on the terrace, so these rates may be tenfold off or more)", "r²SCAN+rVV10": "4.1e7, 3.3e8, 3.5e9, 1.3e10", "PBEsol": "1.3e6, 2.1e7, 4.8e8, 2.8e9", "RPBE": "5.2e7, 4.0e8, 4.0e9, 1.4e10", "fastest_over_slowest": "40, 19, 8.2, 5.1"}}, "sites_and_saddles_in_r²SCAN+rVV10": {"terrace site": {"nearest_neighbours_A": "2 Au at 2.69, 1 Au at 2.79", "distance_beyond_the_edge's_row_A": -4.36, "height_over_the_edge's_row_A": 2.25, "most_displaced_atom_of_the_slab": "Au, by 0.11 Å", "adatom's_Bader_charge_e": 0.28, "adatom's_Hirshfeld_moment_muB": 0.0, "change_in_the_work_function_eV": -0.44, "atoms_around_the_adatom_A": "Ag 0.00 0.00 0.00; Au -1.53 0.01 -2.21; Au 1.53 0.01 -2.21; Au 0.00 -2.32 -1.55; Au 0.00 2.37 -2.52; Au -2.92 -2.35 -1.63; Au 2.92 -2.35 -1.63"}, "saddle on the terrace": {"energy_over_the_terrace_site_eV": 0.106, "nearest_neighbours_A": "2 Au at 2.66, 1 Au at 3.09, 1 Au at 3.17", "distance_beyond_the_edge's_row_A": -3.57, "height_over_the_edge's_row_A": 2.24, "most_displaced_atom_of_the_slab": "Au, by 0.20 Å", "adatom's_Bader_charge_e": 0.29, "adatom's_Hirshfeld_moment_muB": 0.0, "change_in_the_work_function_eV": -0.45, "adatom's_rough_share_of_the_motion_along_the_path": 0.93, "atoms_around_the_adatom_A": "Ag 0.00 0.00 0.00; Au -0.76 0.82 -2.41; Au 0.81 -1.71 -1.87; Au -2.11 -1.52 -1.67; Au 2.16 0.76 -2.19; Au 0.74 3.17 -2.72"}, "site at the brink": {"energy_over_the_terrace_site_eV": -0.026, "nearest_neighbours_A": "3 Au at 2.71", "distance_beyond_the_edge's_row_A": -0.6, "height_over_the_edge's_row_A": 2.16, "most_displaced_atom_of_the_slab": "Au, by 0.09 Å", "adatom's_Bader_charge_e": 0.25, "adatom's_Hirshfeld_moment_muB": 0.0, "change_in_the_work_function_eV": -0.49, "atoms_around_the_adatom_A": "Ag 0.00 0.00 0.00; Au 0.00 1.39 -2.33; Au -1.51 -1.08 -1.98; Au 1.51 -1.08 -1.98; Au -2.91 1.37 -2.28; Au 2.91 1.37 -2.28"}, "saddle of the descent by a hop": {"energy_over_the_terrace_site_eV": 0.303, "nearest_neighbours_A": "2 Au at 2.64", "distance_beyond_the_edge's_row_A": 1.19, "height_over_the_edge's_row_A": 1.83, "most_displaced_atom_of_the_slab": "Au, by 0.11 Å", "adatom's_Bader_charge_e": 0.23, "adatom's_Hirshfeld_moment_muB": 0.0, "change_in_the_work_function_eV": -0.46, "adatom's_rough_share_of_the_motion_along_the_path": 0.97, "atoms_around_the_adatom_A": "Ag 0.00 0.00 0.00; Au -1.54 0.75 -2.00; Au 1.54 0.75 -2.00; Au 0.00 3.14 -2.34; Au -1.44 -1.66 -3.66; Au 1.45 -1.66 -3.66"}, "saddle of the descent by exchange": {"energy_over_the_terrace_site_eV": 0.238, "nearest_neighbours_A": "1 Au at 2.63, 1 Au at 2.65, 1 Au at 2.88, 1 Au at 2.89", "distance_beyond_the_edge's_row_A": -0.63, "height_over_the_edge's_row_A": 1.62, "most_displaced_atom_of_the_slab": "Au, by 1.22 Å, with its neighbours 1 Ag at 2.63, 1 Au at 2.65, 1 Au at 2.67, 1 Au at 2.77 Å", "adatom's_Bader_charge_e": 0.24, "adatom's_Hirshfeld_moment_muB": 0.0, "change_in_the_work_function_eV": -0.27, "adatom's_rough_share_of_the_motion_along_the_path": 0.29, "atoms_around_the_adatom_A": "Ag 0.00 0.00 0.00; Au 1.17 -1.94 -1.34; Au -1.05 1.56 -1.87; Au 1.87 1.34 -1.73; Au -2.37 -0.87 -1.40; Au -0.88 -1.00 -3.73; Au 3.62 -0.88 -1.35"}, "site at the step's foot": {"energy_over_the_terrace_site_eV": -0.665, "nearest_neighbours_A": "2 Au at 2.73, 2 Au at 2.80, 1 Au at 2.90", "distance_beyond_the_edge's_row_A": 2.44, "height_over_the_edge's_row_A": -0.01, "most_displaced_atom_of_the_slab": "Au, by 0.19 Å", "adatom's_Bader_charge_e": 0.28, "adatom's_Hirshfeld_moment_muB": 0.0, "change_in_the_work_function_eV": -0.18, "atoms_around_the_adatom_A": "Ag 0.00 0.00 0.00; Au 1.55 -0.09 -2.25; Au -1.55 -0.09 -2.25; Au -1.46 2.36 -0.40; Au 1.46 2.36 -0.40; Au 0.00 -2.42 -1.60; Au 0.00 2.34 -2.83; Au -2.91 -2.49 -1.70; Au 2.91 -2.49 -1.70"}, "saddle along the step's foot": {"energy_over_the_terrace_site_eV": -0.287, "nearest_neighbours_A": "1 Au at 2.62, 1 Au at 2.87, 2 Au at 2.90", "distance_beyond_the_edge's_row_A": 3.1, "height_over_the_edge's_row_A": -0.0, "most_displaced_atom_of_the_slab": "Au, by 0.33 Å", "adatom's_Bader_charge_e": 0.3, "adatom's_Hirshfeld_moment_muB": 0.0, "change_in_the_work_function_eV": -0.25, "adatom's_rough_share_of_the_motion_along_the_path": 0.91, "atoms_around_the_adatom_A": "Ag 0.00 0.00 0.00; Au 0.00 0.58 -2.55; Au 0.00 2.82 -0.55; Au -1.43 -1.84 -1.73; Au 1.44 -1.84 -1.73; Au -2.91 0.53 -2.21; Au 2.92 0.53 -2.21; Au -2.88 2.91 -0.59; Au 2.89 2.91 -0.59"}}, "clean_surface": {"work_function_eV": {"r²SCAN+rVV10": 5.18, "PBEsol": 5.22, "RPBE": 4.96}}, "free_atom": {"moment_muB": {"r²SCAN+rVV10": 1.0, "PBEsol": 1.0, "RPBE": 1.0}}, "run_times": ["r²SCAN+rVV10 relaxation of a bulk metal in the DFT code (1 atoms): 8 s on 8 vCPUs (AMD EPYC).", "r²SCAN+rVV10 relaxation of a clean slab (80 atoms): 955 s on 16 vCPUs (Intel Xeon).", "search for sites and paths on the learned potential PET-MAD-S v1.6.0 (81 atoms): 373 s on 8 vCPUs (AMD EPYC).", "r²SCAN+rVV10 single points that steer the search in the DFT code, 6 runs (81 atoms): 13 to 23 s each on one H100.", "search for sites and paths on the learned potential PET-MAD-S v1.6.0, corrected to the DFT points so far, 5 runs (81 atoms): 163 to 1,042 s each on 8 vCPUs (AMD EPYC, Intel Xeon).", "r²SCAN+rVV10 points that settle a minimum, and its search for lower states, in the DFT code, 5 runs (81 atoms): 38 to 63 s each on one H100.", "r²SCAN+rVV10 points that settle a saddle, and its search for lower states, in the DFT code, 5 runs (81 atoms): 56 to 96 s each on one H100.", "r²SCAN+rVV10 single point of a clean slab, with the search for lower states, in the DFT code (80 atoms): 1,278 s on 16 vCPUs (Intel Xeon).", "r²SCAN+rVV10 states of a free atom in the DFT code (1 atoms): 28 s on 8 vCPUs (AMD EPYC).", "r²SCAN+rVV10 single points for the adatom's vibrations in the DFT code, 6 runs (81 atoms): 23 to 35 s each on one H100.", "PBEsol relaxation of a bulk metal in the DFT code (1 atoms): 7 s on 8 vCPUs (AMD EPYC).", "PBEsol relaxation of a clean slab, 2 runs (80 atoms): 139 to 552 s each on 16 vCPUs (Intel Xeon).", "PBEsol single point of a clean slab, with the search for lower states, in the DFT code (80 atoms): 407 s on 16 vCPUs (AMD EPYC).", "PBEsol states of a free atom in the DFT code (1 atoms): 9 s on 8 vCPUs (AMD EPYC).", "PBEsol points that settle a minimum, and its search for lower states, in the DFT code, 3 runs (81 atoms): 34 to 49 s each on one H100.", "PBEsol points that settle a saddle, and its search for lower states, in the DFT code, 4 runs (81 atoms): 35 to 45 s each on one H100.", "RPBE relaxation of a bulk metal in the DFT code (1 atoms): 7 s on 8 vCPUs (AMD EPYC).", "RPBE relaxation of a clean slab, 2 runs (80 atoms): 68 to 495 s each on 16 vCPUs (AMD EPYC, Intel Xeon).", "RPBE single point of a clean slab, with the search for lower states, in the DFT code (80 atoms): 672 s on 16 vCPUs (Intel Xeon).", "RPBE states of a free atom in the DFT code (1 atoms): 10 s on 8 vCPUs (AMD EPYC).", "RPBE points that settle a minimum, and its search for lower states, in the DFT code, 3 runs (81 atoms): 33 to 50 s each on one H100.", "RPBE points that settle a saddle, and its search for lower states, in the DFT code, 4 runs (81 atoms): 33 to 58 s each on one H100."]}